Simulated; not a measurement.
{"formula": "Lu3SCl7", "space_group": "P3m1", "property": "orbital make-up of the electronic states", "method": {"name": "r²SCAN+rVV10, with Löwdin's projections of the states", "program": "our DFT code", "known_error": "In our tests on 61 crystals, our DFT code and VASP agreed within 0.05 eV on a centre and 1 point on a share nine times in ten, but another choice of orbitals often changes a share by 10 to 60% of itself, and typically moves a centre by 0.1 eV, or by 0.3 for an early metal's d and 0.7 for a metal's p."}, "notes": ["Our DFT code projects the states on free atoms' orbitals, made orthogonal by Löwdin's method, and our own script averages over energy, so counts and shares are approximate.", "A shell's centre is the mean energy of the middle 80% of its filled states, over all its element's atoms, and its marks are the means around their 10% and 90% points. Its count includes its share of the bonds, so a formally empty shell has one too.", "Energies are from the valence-band top, and states are counted down to −12 eV, or −17 for Lu 5d, S 3p and Cl 3p. A shell may have gaps between its marks, so its centre is a mean and needn't be a level. Weight in a distant band can pull a mark far out, and the centre too.", "The shares of the highest filled and the lowest empty state are means over any states that are degenerate with them. Those within 0.3 eV can differ, since a flatter band nearby can outweigh that state.", "The rest of the states lies in shells that aren't named, such as most elements' outer s, or in no orbital, as between the atoms. Most metals' empty p shells aren't projected on, so their neighbours' counts and shares take in part of that weight.", "The d shell of Lu is wide enough to take in part of the neighbours' states, so its weight in the filled states can be too high.", "r²SCAN puts Lu's filled 4f levels too high, so their centre is too shallow.", "These states are calculated without spin–orbit coupling, which would split Lu 4f.", "The remaining notes are on the crystal's structure and ground state.", "The gap of a halide in r²SCAN+rVV10 is typically 25 to 35% too narrow, by our tests."], "structure": {"cell": {"a": 7.649, "c": 5.896}, "sites": [["Lu", "3d", 0.1609, 0.8391, 0], ["S", "1a", 0, 0, 0.2411], ["Cl", "1b", "1/3", "2/3", 0.7459], ["Cl", "3d", 0.4927, 0.5073, 0.2304], ["Cl", "3d", 0.8379, 0.1621, 0.751]], "relaxed_in": "r²SCAN+rVV10", "starting_structure": "a calculated one, made by putting other elements into a structure from the Materials Project or the Crystallography Open Database and relaxing it with the learned potential PET-OMat"}, "values": {"filled_shells": {"Lu 5d": {"electrons_per_atom": 1.7, "centre_eV": null, "lower_mark_eV": null, "upper_mark_eV": -0.7}, "Lu 4f": {"electrons_per_atom": 14.0, "centre_eV": -3.13, "lower_mark_eV": -3.2, "upper_mark_eV": -3.0}, "S 3p": {"electrons_per_atom": 4.6, "centre_eV": -0.6, "lower_mark_eV": -2.3, "upper_mark_eV": -0.1}, "Cl 3p": {"electrons_per_atom": 5.4, "centre_eV": -2.08, "lower_mark_eV": -3.4, "upper_mark_eV": -0.8}}, "shares_within_0.3_eV_of_the_valence_band_top_percent": {"S 3p": 59, "Cl 3p": 25, "Lu 5d": 10, "Lu 4f": 2, "the rest": 4}, "shares_within_0.3_eV_of_the_conduction_band_bottom_percent": {"Lu 5d": 82, "Cl 3p": 7, "S 3p": 2, "the rest": 10}, "shares_of_the_highest_filled_state_percent": {"S 3p": 52, "Cl 3p": 34, "Lu 5d": 8, "Lu 4f": 2, "the rest": 3}, "shares_of_the_lowest_empty_state_percent": {"Lu 5d": 87, "Cl 3p": 6, "S 3p": 1, "the rest": 7}}, "ground_state": {"method": "r²SCAN+rVV10", "program": "our DFT code", "energy_above_hull_meV_per_atom": 36, "magnetic_order": "none"}, "notes_on_the_results": {"notes": ["Part of Lu 5d lies far down, among the s bands, which pull its lower mark down to −14.1 eV, and can pull its centre too, which comes out at −4.03 eV, so neither is given as a value."]}, "run_times": {"this_property": ["Our DFT code, r²SCAN+rVV10 single point with density of states (11 atoms, 80 k-points, 810-point k-mesh for the density of states): 42 s on 16 vCPUs (Intel Xeon)."]}}